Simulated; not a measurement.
{"material": "I4/mcm Mo₅Si₃(101) on Pm-3m Pd₃Sn(111)", "family": "joints between two conductors", "design": {"substrate": "Pd3Sn", "film": "Mo5Si3", "fit": 1}, "method": "One abrupt interface between two stoichiometric slabs in vacuum, at 0 K, with the film strained to the substrate. Indices are on the axes of each space group's standard setting. Each crystal was relaxed beforehand in r²SCAN+rVV10 in VASP. The learned potential PET-MAD ranked its faces and endings, and with D3 chose the arrangement, and but for magnetic metals and some other magnets set the film's thinning and inner displacements and each slab's far face, which DFT holds as they are. r²SCAN+rVV10 in our DFT code (PAW, 480 eV, dipole correction) relaxed up to 6 Å on each side of the interface, and the same atoms of each slab alone, for up to three pairs of endings. The values are those of the pair with the highest work of separation less the cost of its two cuts, which is the potential's less what the bare slabs gain in DFT.", "check_against_measurements": {"summary": "The works were compared with published values for 30 pairs. The 6 pairs of solid elements, whose values rest on estimated surface energies, were 0.27 J/m² off (root mean square), but the 24 of a metal on a carbide, nitride or boride, mostly measured as liquid drops and then raised by 28% (the median by which the solid metals' calculated surface energies exceed their liquids' measured surface tensions), were 1.3 J/m² too high on average, and their differences hardly beat predicting none (1.15 against 1.26 J/m²). The work functions of 41 faces, nearly all of elements, were 0.31 eV off, and 0.11 eV too low on average. Works between other compounds, and the distance, are unchecked. About a fifth of the library was added after this comparison: most of its magnets, ordered alloys and semimetals, every crystal of over 24 atoms, and those with Pr, Nd or a noble gas.", "properties": {"work of separation": {"bar": "missed, with an error in a change of 1.18 J/m², against a bar of 0.45 and 1.44 for predicting no change", "least_change_taken_as_resolved": "1.45 J/m²"}, "contact potential": {"bar": "missed, with an error in a change of 0.41 eV, against a bar of 0.30 and 0.82 for predicting no change", "least_change_taken_as_resolved": "0.45 eV"}}}, "warnings": ["Nothing tests how far the two crystals would react in time, or whether this interface could be grown. Other faces, endings or oxygen contents can give very different values."], "substrate": {"formula": "Pd3Sn", "space_group": "Pm-3m", "lattice_lengths_A": [3.993, 3.993, 3.993], "face": "(111)", "cells_in_the_ending": 1, "outer_planes_before_relaxing": "Pd₃Sn, Pd₃Sn at 2.3 Å", "on_the_relaxed_bare_face": "each element's outermost atom lies at a depth of 0.0 Å for Sn and 0.0 Å for Pd", "bare_work_function_eV": 4.74}, "film": {"formula": "Mo5Si3", "space_group": "I4/mcm", "lattice_lengths_A": [9.634, 9.634, 4.892], "face": "(101)", "cells_in_the_ending": 1, "outer_planes_before_relaxing": "Mo, MoSi at 0.5 Å, Mo₂Si at 0.8 Å, Si at 1.1 Å", "on_the_relaxed_bare_face": "each element's outermost atom lies at a depth of 0.0 Å for Si and 0.0 Å for Mo", "note": "The lattice lengths are the unstrained crystal's, and the bare levels the strained film's.", "bare_work_function_eV": 4.5}, "fit": "2 cells of Mo₅Si₃(101) on 4 of Pd₃Sn(111), with [010] along [1-21], in 110.5 Å² and 176 atoms; the film is strained by +4.5% and +1.5% in the plane and −2.1% along its normal", "values": {"work_of_separation_J_per_m2": 3.35, "shortest_distance_across_A": 2.41, "contact_potential_eV": -0.24}, "standard_errors": {}, "definitions": {"work_of_separation_J_per_m2": "The energy to part the interface into two relaxed slabs, with the film still strained.", "shortest_distance_across_A": "The shortest distance between an atom of the substrate and one of the film.", "contact_potential_eV": "The film's work function less the substrate's, on the bare faces that join."}, "search": ["the learned potential PET-MAD, with D3's dispersion, relaxed 48 placings of 3 pairs of endings, and has a work of separation of 3.61 J/m² for this one", "Pd₃Sn ends, before relaxing and in one cell of its face, in Pd₃Sn, Pd₃Sn at 2.3 Å", "Mo₅Si₃ ends, before relaxing and in one cell of its face, in Mo, MoSi at 0.5 Å, Mo₂Si at 0.8 Å, Si at 1.1 Å"], "other_endings": ["in the same DFT with Mo₅Si₃ ending in MoSi, Mo₂Si at 0.4 Å, Si at 0.7 Å, Mo at 1.1 Å, which ranks 0.28 J/m² behind: contact potential −0.42 eV and work of separation 3.20 J/m², with a bare work function of 4.31 eV for Mo₅Si₃ and Si–Pd nearest across (its joined cell's furthest atom, of Pd, moved 0.81 Å)", "in the same DFT with Mo₅Si₃ ending in Mo, Mo at 0.7 Å, MoSi at 1.2 Å, Mo₂Si at 1.5 Å, which ranks 0.30 J/m² behind: contact potential −0.41 eV and work of separation 3.16 J/m², with a bare work function of 4.32 eV for Mo₅Si₃ and Si–Pd nearest across (its joined cell's furthest atom, of Pd, moved 0.68 Å)"], "bonding": "shortest distance across 2.41 Å (Si–Pd, the film's atom first); contacts within 1.17 times their covalent radii and 0.7 Å of both atoms' shortest: Si–Pd 10.9 per nm² at 2.41–2.66 Å, Mo–Pd 17.2 per nm² at 2.69–3.35 Å, Mo–Sn 4.5 per nm² at 2.77–2.90 Å, Si–Sn 0.9 per nm² at 2.83 Å", "structure": {"cell_A": [[0.0, 9.781, 0.0], [-11.294, 0.0, 0.0], [0.0, 0.0, 35.84]], "symbols": "Pd Pd Pd Sn Pd Pd Pd Sn Pd Pd Pd Sn Pd Pd Pd Sn Pd Pd Pd Sn Pd Pd Pd Sn Pd Pd Pd Sn Pd Pd Pd Sn Pd Pd Pd Sn Pd Pd Pd Sn Pd Pd Pd Sn Pd Pd Pd Sn Pd Pd Pd Sn Pd Pd Pd Sn Pd Pd Pd Sn Pd Pd Pd Sn Pd Pd Pd Sn Pd Pd Pd Sn Pd Pd Pd Sn Pd Pd Pd Sn Mo Si Mo Mo Si Mo Si Mo Mo Si Mo Mo Si Mo Si Mo Mo Si Mo Mo Si Mo Si Mo Mo Si Mo Mo Si Mo Si Mo Mo Si Mo Mo Si Mo Si Mo Mo Si Mo Mo Si Mo Si Mo Mo Si Mo Mo Si Mo Si Mo Mo Si Mo Mo Si Mo Si Mo Mo Si Mo Mo Si Mo Si Mo Mo Si Mo Mo Si Mo Si Mo Mo Si Mo Mo Si Mo Si Mo Mo Si Mo Mo Si Mo Si Mo", "substrate_atoms": 80, "positions_from_the_learned_potential_A": [[-1.4, 0.81, 6.86], [-2.82, 3.26, 6.86], [-4.23, 0.81, 6.86], [-5.65, 3.26, 6.77], [-4.25, 2.45, 9.11], [-2.82, 9.78, 9.11], [-1.41, 2.45, 9.11], [-11.29, 9.78, 9.09], [-7.06, 4.08, 11.39], [-5.65, 1.63, 11.39], [-4.24, 4.08, 11.39], [-2.82, 1.63, 11.39], [-1.4, 0.85, 13.69], [-2.78, 3.26, 13.7], [-4.23, 0.83, 13.68], [-5.64, 3.26, 13.75], [-4.17, 2.46, 16.0], [-2.79, 0.0, 15.95], [-1.41, 2.43, 16.21], [-5.76, 0.03, 15.87], [-4.23, 5.7, 6.86], [-5.65, 8.16, 6.86], [-7.06, 5.71, 6.86], [-8.47, 8.15, 6.77], [-7.07, 7.34, 9.11], [-5.65, 4.89, 9.11], [-4.23, 7.34, 9.11], [-2.82, 4.89, 9.09], [-9.88, 8.97, 11.39], [-8.47, 6.52, 11.39], [-7.06, 8.97, 11.39], [-5.65, 6.52, 11.39], [-4.27, 5.67, 13.69], [-5.67, 8.15, 13.71], [-7.02, 5.71, 13.74], [-8.46, 8.14, 13.66], [-7.0, 7.34, 16.19], [-5.64, 4.8, 16.86], [-4.23, 7.31, 15.96], [-8.42, 4.92, 15.82], [-7.05, 0.81, 6.86], [-8.47, 3.26, 6.86], [-9.88, 0.81, 6.86], [-0.0, 3.26, 6.77], [-9.89, 2.45, 9.11], [-8.47, 9.78, 9.11], [-7.06, 2.45, 9.11], [-5.64, 9.78, 9.09], [-1.41, 4.08, 11.39], [-0.0, 1.63, 11.39], [-9.88, 4.08, 11.39], [-8.47, 1.63, 11.39], [-7.07, 0.84, 13.68], [-8.47, 3.25, 13.7], [-9.87, 0.81, 13.68], [-0.01, 3.26, 13.68], [-9.92, 2.41, 16.01], [-8.5, 9.74, 16.01], [-7.12, 2.45, 16.11], [-0.01, 9.74, 15.92], [-9.87, 5.7, 6.86], [-11.29, 8.16, 6.86], [-1.41, 5.71, 6.86], [-2.83, 8.15, 6.77], [-1.42, 7.34, 9.11], [-0.0, 4.89, 9.11], [-9.88, 7.34, 9.11], [-8.47, 4.89, 9.09], [-4.24, 8.97, 11.39], [-2.82, 6.52, 11.39], [-1.41, 8.97, 11.39], [0.0, 6.52, 11.39], [-9.91, 5.7, 13.68], [-0.01, 8.14, 13.7], [-1.41, 5.74, 13.67], [-2.84, 8.14, 13.66], [-1.4, 7.37, 16.12], [-0.07, 4.91, 16.03], [-9.83, 7.29, 15.98], [-2.78, 4.91, 15.83], [-1.6, 4.69, 29.07], [-7.93, 5.16, 29.04], [-2.75, 7.46, 28.79], [-6.09, 6.94, 28.89], [-0.22, 6.85, 29.05], [-8.95, 7.51, 28.57], [-9.7, 0.3, 28.78], [-10.29, 4.67, 28.15], [-0.4, 9.01, 27.59], [-1.12, 3.55, 26.93], [-1.7, 6.11, 26.87], [-4.76, 6.81, 26.85], [-10.47, 6.82, 26.75], [-7.8, 6.1, 26.58], [-2.67, 8.5, 26.41], [-9.15, 9.0, 26.09], [-10.48, 4.61, 25.38], [-0.02, 0.27, 25.02], [-0.55, 7.58, 24.73], [-3.58, 6.8, 24.64], [-9.26, 6.83, 24.62], [-6.62, 7.56, 24.53], [-1.46, 5.17, 24.28], [-7.95, 4.61, 23.9], [-9.34, 9.02, 23.24], [-10.18, 3.58, 22.86], [-10.66, 6.1, 22.64], [-2.41, 6.83, 22.51], [-8.05, 6.8, 22.51], [-11.09, 1.15, 22.42], [-0.33, 8.48, 22.1], [-1.16, 4.11, 21.77], [-8.15, 4.62, 21.07], [-8.95, 0.23, 20.73], [-9.48, 7.53, 20.52], [-1.22, 6.85, 20.29], [-6.84, 6.8, 20.38], [-9.96, 2.61, 20.35], [-10.54, 5.17, 20.28], [-11.22, 9.53, 19.59], [-1.32, 4.08, 19.02], [-1.85, 8.46, 18.32], [-8.26, 6.12, 18.43], [-11.15, 6.64, 18.25], [-5.65, 6.85, 18.15], [-3.12, 6.17, 18.31], [-9.31, 8.52, 18.06], [-9.88, 4.13, 18.11], [-7.24, 9.58, 29.07], [-2.28, 0.27, 29.04], [-8.4, 2.57, 28.79], [-0.44, 2.05, 28.89], [-5.86, 1.96, 29.05], [-3.31, 2.62, 28.57], [-4.05, 5.19, 28.78], [-4.64, 9.56, 28.15], [-6.04, 4.12, 27.59], [-6.76, 8.44, 26.93], [-7.35, 1.22, 26.87], [-10.41, 1.91, 26.85], [-4.82, 1.93, 26.75], [-2.16, 1.21, 26.58], [-8.32, 3.61, 26.41], [-3.5, 4.11, 26.09], [-4.83, 9.5, 25.38], [-5.66, 5.16, 25.02], [-6.19, 2.69, 24.73], [-9.23, 1.91, 24.64], [-3.61, 1.94, 24.62], [-0.97, 2.67, 24.53], [-7.11, 0.28, 24.28], [-2.3, 9.5, 23.9], [-3.69, 4.13, 23.24], [-4.53, 8.47, 22.86], [-5.01, 1.21, 22.65], [-8.06, 1.93, 22.51], [-2.39, 1.9, 22.51], [-5.45, 6.05, 22.42], [-5.99, 3.58, 22.15], [-6.82, 9.0, 21.78], [-2.51, 9.52, 21.03], [-3.28, 5.14, 20.73], [-3.84, 2.65, 20.54], [-6.89, 1.94, 20.31], [-1.18, 1.91, 20.38], [-4.32, 7.51, 20.36], [-4.9, 0.28, 20.29], [-5.56, 4.63, 19.71], [-6.98, 8.97, 19.04], [-7.44, 3.57, 18.39], [-2.6, 1.23, 18.49], [-5.52, 1.68, 18.23], [-0.01, 1.94, 18.13], [-8.75, 1.32, 18.35], [-3.72, 3.6, 18.14], [-4.28, 9.04, 18.09]], "relaxed_positions_A": [[-1.4, 0.81, 6.86], [-2.82, 3.26, 6.86], [-4.23, 0.81, 6.86], [-5.65, 3.26, 6.77], [-4.25, 2.45, 9.11], [-2.82, 9.78, 9.11], [-1.41, 2.45, 9.11], [-11.29, 9.78, 9.09], [-7.06, 4.08, 11.39], [-5.65, 1.63, 11.39], [-4.24, 4.08, 11.39], [-2.82, 1.63, 11.39], [-1.41, 0.86, 13.68], [-2.76, 3.27, 13.7], [-4.23, 0.84, 13.68], [-5.65, 3.26, 13.74], [-4.19, 2.52, 15.99], [-2.8, 0.02, 15.94], [-1.42, 2.44, 16.27], [-5.74, 0.03, 15.85], [-4.23, 5.7, 6.86], [-5.65, 8.16, 6.86], [-7.06, 5.71, 6.86], [-8.47, 8.15, 6.77], [-7.07, 7.34, 9.11], [-5.65, 4.89, 9.11], [-4.23, 7.34, 9.11], [-2.82, 4.89, 9.09], [-9.88, 8.97, 11.39], [-8.47, 6.52, 11.39], [-7.06, 8.97, 11.39], [-5.65, 6.52, 11.39], [-4.28, 5.66, 13.69], [-5.68, 8.15, 13.72], [-7.02, 5.71, 13.75], [-8.46, 8.13, 13.65], [-7.01, 7.31, 16.23], [-5.68, 4.8, 16.93], [-4.26, 7.29, 15.96], [-8.43, 4.92, 15.83], [-7.05, 0.81, 6.86], [-8.47, 3.26, 6.86], [-9.88, 0.81, 6.86], [-0.0, 3.26, 6.77], [-9.89, 2.45, 9.11], [-8.47, 9.78, 9.11], [-7.06, 2.45, 9.11], [-5.64, 9.78, 9.09], [-1.41, 4.08, 11.39], [0.0, 1.63, 11.39], [-9.88, 4.08, 11.39], [-8.47, 1.63, 11.39], [-7.08, 0.84, 13.69], [-8.46, 3.26, 13.71], [-9.86, 0.82, 13.68], [0.0, 3.26, 13.67], [-9.92, 2.39, 16.02], [-8.5, 9.73, 16.03], [-7.14, 2.43, 16.17], [-0.03, 9.76, 15.84], [-9.87, 5.7, 6.86], [-11.29, 8.16, 6.86], [-1.41, 5.71, 6.86], [-2.83, 8.15, 6.77], [-1.42, 7.34, 9.11], [-0.0, 4.89, 9.11], [-9.88, 7.34, 9.11], [-8.47, 4.89, 9.09], [-4.24, 8.97, 11.39], [-2.82, 6.52, 11.39], [-1.41, 8.97, 11.39], [0.0, 6.52, 11.39], [-9.91, 5.7, 13.69], [-0.01, 8.14, 13.7], [-1.42, 5.76, 13.67], [-2.85, 8.16, 13.65], [-1.42, 7.38, 16.16], [-0.09, 4.93, 16.04], [-9.86, 7.31, 16.01], [-2.79, 4.93, 15.83], [-1.57, 4.68, 29.14], [-7.9, 5.15, 29.11], [-2.72, 7.45, 28.86], [-6.06, 6.92, 28.96], [-0.19, 6.84, 29.12], [-8.93, 7.49, 28.64], [-9.67, 0.28, 28.85], [-10.26, 4.65, 28.22], [-0.37, 8.99, 27.66], [-1.09, 3.53, 27.0], [-1.67, 6.09, 26.94], [-4.73, 6.79, 26.92], [-10.44, 6.81, 26.82], [-7.78, 6.09, 26.65], [-2.64, 8.49, 26.48], [-9.12, 8.98, 26.16], [-10.45, 4.6, 25.45], [0.01, 0.26, 25.08], [-0.52, 7.57, 24.8], [-3.55, 6.79, 24.71], [-9.24, 6.82, 24.69], [-6.59, 7.54, 24.6], [-1.43, 5.15, 24.35], [-7.92, 4.6, 23.97], [-9.31, 9.01, 23.31], [-10.15, 3.56, 22.93], [-10.65, 6.08, 22.69], [-2.39, 6.8, 22.56], [-8.03, 6.78, 22.57], [-11.09, 1.1, 22.49], [-0.31, 8.43, 22.17], [-1.14, 4.1, 21.85], [-8.16, 4.59, 21.14], [-8.89, 0.25, 20.78], [-9.45, 7.55, 20.57], [-1.21, 6.84, 20.33], [-6.83, 6.78, 20.42], [-9.96, 2.6, 20.41], [-10.52, 5.18, 20.29], [-11.2, 9.51, 19.69], [-1.32, 4.05, 19.04], [-1.86, 8.47, 18.39], [-8.27, 6.07, 18.49], [-11.18, 6.6, 18.24], [-5.65, 6.85, 18.18], [-3.09, 6.17, 18.35], [-9.32, 8.51, 18.08], [-9.91, 4.09, 18.12], [-7.22, 9.57, 29.14], [-2.26, 0.26, 29.11], [-8.37, 2.56, 28.86], [-0.42, 2.03, 28.96], [-5.84, 1.95, 29.12], [-3.28, 2.6, 28.64], [-4.02, 5.18, 28.85], [-4.61, 9.54, 28.22], [-6.02, 4.1, 27.66], [-6.74, 8.43, 27.0], [-7.32, 1.2, 26.94], [-10.38, 1.9, 26.92], [-4.8, 1.91, 26.82], [-2.13, 1.2, 26.65], [-8.29, 3.6, 26.48], [-3.48, 4.09, 26.16], [-4.81, 9.49, 25.45], [-5.64, 5.15, 25.08], [-6.17, 2.68, 24.8], [-9.2, 1.89, 24.71], [-3.59, 1.93, 24.69], [-0.95, 2.65, 24.6], [-7.08, 0.26, 24.35], [-2.28, 9.49, 23.97], [-3.66, 4.12, 23.31], [-4.5, 8.45, 22.93], [-5.0, 1.19, 22.7], [-8.04, 1.91, 22.56], [-2.37, 1.89, 22.58], [-5.43, 5.99, 22.49], [-5.98, 3.54, 22.2], [-6.79, 8.99, 21.85], [-2.51, 9.48, 21.16], [-3.23, 5.15, 20.77], [-3.81, 2.65, 20.6], [-6.85, 1.94, 20.34], [-1.17, 1.89, 20.44], [-4.32, 7.51, 20.43], [-4.87, 0.27, 20.29], [-5.53, 4.61, 19.76], [-7.0, 8.96, 19.07], [-7.44, 3.57, 18.43], [-2.6, 1.2, 18.54], [-5.51, 1.67, 18.23], [-0.02, 1.9, 18.17], [-8.74, 1.33, 18.38], [-3.72, 3.59, 18.15], [-4.3, 9.02, 18.07]], "largest_force_eV_per_A": 0.046}, "run_times": ["structure search with the learned potential PET-MAD and D3 (176 atoms): 427 s on 16 vCPUs (AMD EPYC).", "r²SCAN+rVV10 relaxation of a slab in our DFT code, 7 runs (80 to 176 atoms): 90 to 821 s each on 16 vCPUs (AMD EPYC, Intel Xeon).", "r²SCAN+rVV10 single point of a slab in our DFT code, 3 runs (176 atoms): 340 to 484 s each on 60 vCPUs (Intel Xeon).", "r²SCAN+rVV10 single point of a slab in our DFT code, 4 runs (80 to 96 atoms): 65 to 288 s each on 16 vCPUs (AMD EPYC, Intel Xeon)."]}